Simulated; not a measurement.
{"formula": "C14H17N3O2", "space_group": "P-1", "property": "spin–orbit splittings at the band edges", "method": {"name": "r²SCAN with spin–orbit coupling", "program": "dft", "known_error": "In our tests on 11 semiconductors with no atom heavier than tellurium, r²SCAN's split-off energies were typically 5% under the measured ones (in Carrier and Wei, arXiv:cond-mat/0403409), while its gaps are usually too narrow, and its spin splittings have had only one test against measurement (Sakano et al., arXiv:1205.3005)."}, "notes": ["The bands, and so the gap, were made self-consistent with spin–orbit coupling, with no atom moved.", "The crystal has an inversion, which with time reversal keeps every level twofold, so no band's spins are split.", "Coordinates of k are in the reciprocal axes of the conventional cell.", "The remaining notes are on the crystal's structure and ground state.", "In a crystal of molecules, the gap in r²SCAN+rVV10 was typically 35 to 45% narrower than by G₀W₀ in our tests."], "structure": {"cell": {"a": 7.697, "b": 9.656, "c": 9.657, "alpha": 79.53, "beta": 86.8, "gamma": 73.97}, "sites": [["C", "2i", -0.0043, 0.154, 0.0735], ["C", "2i", 0.0757, 0.0599, 0.1937], ["C", "2i", 0.1624, 0.7387, 0.9061], ["C", "2i", 0.1623, 0.8374, 0.6712], ["C", "2i", 0.1712, 0.5576, 0.3811], ["C", "2i", 0.2333, 0.6312, 0.0249], ["C", "2i", 0.2497, 0.9607, 0.1895], ["C", "2i", 0.2672, 0.5531, 0.1385], ["C", "2i", 0.2744, 0.3174, 0.2934], ["C", "2i", 0.3006, 0.4704, 0.2823], ["C", "2i", 0.297, 0.1079, 0.748], ["C", "2i", 0.3372, 0.2927, 0.8895], ["C", "2i", 0.4025, 0.882, 0.2011], ["C", "2i", 0.4116, 0.2086, 0.7699], ["H", "2i", 0.057, 0.15, 0.9708], ["H", "2i", 0.0315, 0.5662, 0.3568], ["H", "2i", 0.139, 0.3247, 0.259], ["H", "2i", 0.1755, 0.9163, 0.4643], ["H", "2i", 0.1885, 0.6675, 0.3698], ["H", "2i", 0.1583, 0.1736, 0.7252], ["H", "2i", 0.2011, 0.5009, 0.489], ["H", "2i", 0.1982, 0.3576, 0.8658], ["H", "2i", 0.2916, 0.2631, 0.4032], ["H", "2i", 0.2988, 0.0249, 0.8417], ["H", "2i", 0.3615, 0.7688, 0.5279], ["H", "2i", 0.3383, 0.2171, 0.9885], ["H", "2i", 0.3493, 0.0535, 0.6588], ["H", "2i", 0.373, 0.253, 0.2279], ["H", "2i", 0.4182, 0.3657, 0.9027], ["H", "2i", 0.4287, 0.6046, 0.7298], ["H", "2i", 0.4561, 0.3868, 0.6542], ["O", "2i", 0.4094, 0.3055, 0.6391], ["O", "2i", 0.4796, 0.4605, 0.3242], ["N", "2i", 0.0017, 0.9372, 0.679], ["N", "2i", 0.2429, 0.7333, 0.7796], ["N", "2i", 0.245, 0.8434, 0.5457]], "relaxed_in": "r²SCAN+rVV10", "starting_structure": "a measured one from the Crystallography Open Database"}, "values": {"r²SCAN_gap_without_the_coupling_eV": 2.83, "r²SCAN_gap_with_the_coupling_eV": 2.83, "valence_top_at": "Γ", "conduction_bottom_at": "near k = (0.29, 0.13, 0.04)", "valence_spin_splitting_meV": 0, "valence_spin_splitting_coefficient_α_eV_Å": 0, "conduction_spin_splitting_meV": 0, "conduction_spin_splitting_coefficient_α_eV_Å": 0}, "ground_state": {"method": "r²SCAN+rVV10", "program": "dft", "energy_above_hull_meV_per_atom": 254, "magnetic_order": "none"}, "notes_on_the_results": {"notes": ["Without the coupling, neither edge is a threefold level that lies clear of the other bands, so no split-off energy is given.", "The remaining notes are on the crystal's structure and ground state.", "Its volume ends 6% smaller than in the measured structure from which it began. The calculation leaves out thermal and zero-point expansion."]}, "run_times": {"this_property": ["r²SCAN single point, 2 runs (72 atoms): 17 s (18 k-points) and 37 s (60 k-points) on 16 vCPUs (Intel Xeon).", "r²SCAN single point with band energies, 2 runs (72 atoms, 18 k-points): 19 s (bands at 23 k-points) and 33 s (bands at 95 k-points) on 16 vCPUs (Intel Xeon).", "r²SCAN+SOC single point with band energies (72 atoms, 18 k-points, with a search for the band edges over many further k-points): 43 s on 16 vCPUs (Intel Xeon).", "Together these used 40 vCPU-minutes."]}}